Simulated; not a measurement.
{"formula": "K3TiO3(NH2)", "space_group": "P-1", "property": "relaxed structure and formation energy", "method": {"name": "r²SCAN", "program": "dft", "known_error": "On compounds other than oxides and halides in our tests, it missed measured formation enthalpies by 0.06 eV per atom and volumes by 1.6% on average. Its competing phases and elements may have used any of our builds. Put on one zero, their energies agreed within 0.13 meV per atom in nine of ten, but about one magnetic run in fifty ended in another state."}, "notes": ["A learned potential took the relaxation's first steps, and DFT finished it. No distortion of lower symmetry was looked for, except any that an order of spins or orbitals brings, so the crystal may be unstable against one.", "The hull is built from a list of measured and predicted phases of these elements, in the same method. Most of those were relaxed by a learned potential and then loosely by DFT, which in a few left the potential's cell as it was.", "In our tests the cohesive energies of 22 transition metals missed by 0.4 eV per atom on average, and a compound carries its elements' errors in proportion.", "The formation energy leaves out zero-point energy, which matters with so much hydrogen, and in our tests those of compounds rich in N–H bonds lay 0.06 to 0.19 eV per atom below their measured enthalpies.", "A label such as K1 counts that element's sites, in the structure's order.", "Our list of phases has no other structure of this formula, so none was compared.", "The gap in r²SCAN is typically 20 to 30% too narrow, by our tests."], "structure": {"cell": {"a": 6.425, "b": 6.716, "c": 7.325, "alpha": 95.81, "beta": 101.74, "gamma": 91.95}, "sites": [["K", "2i", 0.165, 0.1936, 0.4871], ["K", "2i", 0.225, 0.5214, 0.8697], ["K", "2i", 0.2613, 0.0878, 0.0303], ["Ti", "2i", 0.2833, 0.6998, 0.306], ["O", "2i", 0.0641, 0.8536, 0.244], ["O", "2i", 0.2004, 0.4414, 0.2345], ["O", "2i", 0.5083, 0.2298, 0.8099], ["N", "2i", 0.3694, 0.75, 0.5928], ["H", "2i", 0.4033, 0.8955, 0.6504], ["H", "2i", 0.4962, 0.673, 0.6523]], "relaxed_in": "r²SCAN", "before_relaxation": {"source": "a calculated one from the Open Quantum Materials Database", "space_group": "P-1", "cell": {"a": 6.364, "b": 6.646, "c": 7.291, "alpha": 96.86, "beta": 101.79, "gamma": 91.67}, "sites": [["K", "2i", 0.1546, 0.1993, 0.4819], ["K", "2i", 0.2216, 0.523, 0.8731], ["K", "2i", 0.2614, 0.0803, 0.0257], ["Ti", "2i", 0.2888, 0.701, 0.3122], ["O", "2i", 0.0627, 0.8542, 0.2412], ["O", "2i", 0.2082, 0.4344, 0.2343], ["O", "2i", 0.4945, 0.225, 0.8004], ["N", "2i", 0.3589, 0.7529, 0.6022], ["H", "2i", 0.3947, 0.9038, 0.6568], ["H", "2i", 0.492, 0.6761, 0.6586]]}}, "values": {"formation_energy_eV_per_atom": -1.742, "energy_above_hull_meV_per_atom": 20, "cohesive_energy_eV_per_atom": 4.26, "band_gap_eV": 4.37, "gap_is_direct": false, "least_direct_gap_eV": 4.4, "density_g_per_cm3": 2.48, "volume_Å3_per_atom": 15.37, "magnetic_order": "none", "dimensions_of_bonding": 3, "is_polar": false, "nearest_neighbours_Å": {"N–H": 1.02, "Ti–O": 1.79, "K–O": 2.65}, "neighbours": {"K1": "4 O (1 at 2.65, 2 at 2.72 and 1 at 2.87 Å), 3 N (1 at 3.18, 1 at 3.39 and 1 at 3.40 Å) and 2 K at 3.33 and 3.34 Å [1 more N at 3.87 Å]", "K2": "5 O at 2.71 to 3.02 Å and 1 N at 2.94 Å", "K3": "5 O at 2.66 to 2.85 Å and 1 N at 3.31 Å [1 more N at 3.93 Å]", "Ti": "3 O (2 at 1.79 and 1 at 1.80 Å) and 1 N at 2.05 Å [TiO₃N tetrahedron, angles 105 to 113°]", "O1 and O3": "1 Ti at 1.79 to 1.80 Å and 5 K at 2.66 to 3.02 Å", "O2": "1 Ti at 1.79 Å and 4 K at 2.65 to 2.81 Å", "N": "2 H at 1.02 and 1.03 Å (105° apart), 1 Ti at 2.05 Å and 5 K at 2.94 to 3.40 Å", "H1": "1 N at 1.02 Å, facing 1 O at 2.43 Å (N–H···O 175°)", "H2": "1 N at 1.03 Å, facing 1 O at 2.16 Å (N–H···O 169°)"}, "shortest_distances_of_other_pairs_Å": {"K–Ti": 3.24, "K–K": 3.25}, "lowest_mixture_of_other_formulas": [{"formula": "K2TiO3", "space_group": "Cmcm", "share_of_atoms": 0.6, "formation_energy_eV_per_atom": -2.655, "structure_is_from": "the Materials Project"}, {"formula": "KNH2", "space_group": "P2_1/m", "share_of_atoms": 0.4, "formation_energy_eV_per_atom": -0.421, "structure_is_from": "the Materials Project"}], "energy_above_that_mixture_meV_per_atom": 20}, "notes_on_the_results": {"notes": ["The formation energy is relative to bcc K, ω-Ti (lower in r²SCAN than its usual form), O₂ molecules, N₂ molecules and H₂ molecules.", "No moments survive from a start with parallel spins.", "The band gap is indirect, from the zone-boundary point k = (0.5, 0, 0) to Γ. The least direct gap lies at Γ. Here k is in the reciprocal axes of the conventional cell."]}, "run_times": {"relaxation_and_ground_state": ["The learned potential PET-MAD, first guess at the structure, which DFT may not use (20 atoms): 11 s on 4 vCPUs (AMD EPYC).", "r²SCAN single point, 2 runs (20 atoms): 10 s (36 k-points, spin-polarised) and 13 s (144 k-points) on 16 vCPUs (Intel Xeon).", "r²SCAN relaxation (20 atoms, 36 k-points, 5 steps): 8 s on 16 vCPUs (AMD EPYC).", "r²SCAN single point with band energies, 2 runs (20 atoms, 36 k-points): 11 s (bands at 52 k-points) and 16 s (bands at 140 k-points) on 16 vCPUs (Intel Xeon).", "Together these used 16 vCPU-minutes."]}}